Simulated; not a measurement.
{"formula": "BaPdAuGe2", "space_group": "P4/nmm", "property": "plasma frequency and Fermi velocity", "method": {"name": "r²SCAN", "program": "The DFT code and BoltzTraP2 26.3.1", "known_error": "In our tests on 28 metals, its plasma frequencies missed the measured ones by 13% in the median and were mostly too high, most of all in the magnets Fe and FeSn, at 1.7 and 2.6 times the measured."}, "notes": ["BoltzTraP2 interpolated the bands from 105 irreducible k-points. The sums over the Fermi surface are at 300 K, without spin–orbit coupling. The plasma frequency is Drude's, unscreened. All electrons are taken to have one mean free path λ, which isn't calculated. Correlations that make electrons heavier are left out."], "structure": {"origin_choice": 2, "cell": {"a": 4.58, "c": 10.406}, "sites": [["Ba", "2c", 0.25, 0.25, 0.2543], ["Pd", "2c", 0.25, 0.25, 0.6163], ["Au", "2a", 0.75, 0.25, 0], ["Ge", "2b", 0.75, 0.25, 0.5], ["Ge", "2c", 0.25, 0.25, 0.866]], "relaxed_in": "r²SCAN", "starting_structure": "a calculated one from the Open Quantum Materials Database"}, "values": {"plasma_frequency_eV": 4.48, "rms_fermi_velocity_1e5_m_per_s": 5.64, "resistivity_times_mean_free_path_1e-16_ohm_m2": 14.9, "lowest_plasma_frequency_eV": 2.48, "highest_plasma_frequency_eV": 5.2, "resistivity_times_mean_free_path_along_best_axis_1e-16_ohm_m2": 11.3, "resistivity_times_mean_free_path_along_worst_axis_1e-16_ohm_m2": 40.9}, "ground_state": {"method": "r²SCAN", "program": "dft", "energy_above_hull_meV_per_atom": 37, "magnetic_order": "none"}, "notes_on_the_results": {"notes": ["The plasma frequency is 5.20 eV in the ab plane and 2.48 along c, with a root mean square of 4.48. On their own k-mesh, these sums have 0.53 states per eV and atom at the Fermi level.", "The resistivity times λ is 11.3 × 10⁻¹⁶ Ω m² in the ab plane and 40.9 along c, with a harmonic mean of 14.9."]}, "run_times": {"this_property": ["r²SCAN single point with band energies (10 atoms, 196 k-points, bands at 50 k-points): 17 s on 4 vCPUs (AMD EPYC).", "r²SCAN single point with band energies, 2 runs (10 atoms, 196 k-points): 12 s (bands at 105 k-points) and 22 s (bands at 320 k-points) on 16 vCPUs (AMD EPYC).", "BoltzTraP2, band interpolation and Boltzmann transport, 2 runs (10 atoms, 6 bands): 4 s (105 irreducible k-points) and 5 s (50 irreducible k-points) on 4 vCPUs (AMD EPYC).", "Together these used 11 vCPU-minutes."]}}